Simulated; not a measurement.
{"formula": "Rb2TlGa3F12", "space_group": "R-3m", "property": "electric field gradients and quadrupole couplings", "method": {"name": "r²SCAN", "program": "dft", "known_error": "In our tests on 74 crystals, 83 quadrupole couplings of various elements lay typically 10% from the measured ones, and within 25% four times in five, though small ones can be far off."}, "notes": ["The gradients are for atoms at rest. Vzz is the tensor's principal value of largest size. A coupling is the size of eQVzz/h, for the isotope's tabulated quadrupole moment Q (Stone, IAEA, INDC(NDS)-0833, 2021). A site's number counts its element's sites in the structure's order.", "Spin–orbit coupling is left out, which can move the gradients at and beside Tl. In our tests it moved some heavy elements' by next to nothing, and Bi's in Bi₂Se₃ by over half.", "We haven't compared a gradient at Tl with measurement, so the known error doesn't cover it.", "The remaining notes are on the crystal's structure and ground state.", "Without spin–orbit coupling, the gap in r²SCAN of a halide of Tl or Pb is typically about 10% too narrow."], "structure": {"cell": {"a": 7.334, "c": 18.236}, "sites": [["Rb", "6c", 0, 0, 0.3818], ["Tl", "3a", 0, 0, 0], ["Ga", "9d", 0.5, 0, 0.5], ["F", "18h", 0.128, 0.872, 0.1506], ["F", "18h", 0.1401, 0.8599, 0.7352]], "relaxed_in": "r²SCAN", "starting_structure": "a calculated one from the Alexandria database"}, "values": {"sites": {"Rb": {"Vzz_1e21_V_per_m2": -3.26, "asymmetry": 0.0, "isotope": "87Rb", "quadrupole_coupling_size_MHz": 10.5, "highest_NQR_line_MHz": 5.26}, "Tl": {"Vzz_1e21_V_per_m2": 5.56, "asymmetry": 0.0}, "Ga": {"Vzz_1e21_V_per_m2": -9.75, "asymmetry": 0.05, "Vzz_axis": "towards a neighbouring F", "isotope": "69Ga", "quadrupole_coupling_size_MHz": 40.3, "highest_NQR_line_MHz": 20.2}, "F1": {"Vzz_1e21_V_per_m2": 11.3, "asymmetry": 0.36}, "F2": {"Vzz_1e21_V_per_m2": 10.9, "asymmetry": 0.02}}}, "ground_state": {"method": "r²SCAN", "program": "dft", "energy_above_hull_meV_per_atom": 13, "magnetic_order": "none"}, "notes_on_the_results": {"notes": ["Among the atoms of Ga, Vzz lies along 3 different directions.", "By Löwdin's projections, Ga's p orbital along the axis of Vzz holds 0.38 electrons, and the two across it 0.37 each on average. These counts move charge from anions to cations, so they compare only between sites with like neighbours, and to about 0.03 electron. In our tests an imbalance of under 0.2 electron followed the gradient poorly."]}, "run_times": {"this_property": ["r²SCAN single point with electric field gradients (18 atoms, 5×5×5 k-mesh): 20 s on 4 vCPUs (Intel Xeon).", "r²SCAN single point (18 atoms, 5×5×5 k-mesh): 24 s on 4 vCPUs (Intel Xeon).", "Together these used 2.9 vCPU-minutes."]}}